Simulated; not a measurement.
{"material": "amorphous Hf₀.₉Al₀.₁O₁.₉₅ on GaN", "family": "amorphous insulators on GaN and silicon carbide", "design": {"channel": "GaN", "host": "Hf", "guest": "Al", "share": 0.1, "nitrogen": 0}, "what": "one cell of amorphous Hf₀.₉Al₀.₁O₁.₉₅", "formula": "Al4Hf31O68", "method": "Quenched from the melt with the learned potential PET-MAD, which also gave the vibrations, and relaxed with its cell in r²SCAN (our DFT code). The gap with vibrations is from one snapshot, so its difference from the gap at rest is noisy. A gap is at Γ. It passes over one filled level for every 20 anions, and up to as many empty ones that are spread over fewer than ten atoms. The optical permittivity is from r²SCAN in VASP.", "check_against_measurements": {"summary": "Barriers for holes were compared with 18 photoemission values from three groups, mostly of simple oxides on GaN. A change of insulator within one group's values was 0.63 eV off, against 1.03 eV for predicting no change, but among the metal oxides alone it was hardly better than predicting no change. Barriers for electrons failed the same check (1.6 eV off, no better than no change), and oxynitrides, the interface's own dipole and the other properties are unchecked.", "properties": {"barrier for holes": {"bar": "missed, with an error in a change of 0.63 eV, where 0.5 was allowed and predicting no change gives 1.03", "least_change_taken_as_resolved": "0.65 eV"}}, "failed": {"barrier for electrons": "an error in a change of 1.63 eV, against a bar of 0.50 and 1.60 for predicting no change"}}, "known_limit": "Against 12 measured cases on GaN and SiC, ten of this method's conduction edges were within about 0.8 eV, as often high as low. MgO's was about 3 eV too low, and that of an oxide of Al and Ti 1.5 eV too high. So a change in the barrier for electrons between insulators was no better than predicting none.", "caveats": ["By our own rule, a cell is partly crystallised if its cations' strongest Bragg peak is over half a perfect crystal's. Glassy ones have 0.15 to 0.4 of it, and some lie between.", "The hybrid's gaps of these glasses can miss those of real films by about 2 eV either way. Silica's is 9.9 eV against a measured 8.9 (Afanas'ev and Stesmans, 2000), and MgO's barriers on GaN are 2.3 eV for holes and 0.1 for electrons, against a measured 1.2 and 2.8 (Supardan and colleagues, 2019)."], "quench_ps": 14.1, "partly_crystallised": false, "density_g_cm3": 8.668, "optical_permittivity_zz": 4.145, "gap_ev": {"r2scan": 4.726, "hse06": 5.843, "dielectric_dependent_pbe0": 6.527, "dielectric_dependent_pbe0_with_vibrations": 6.24}, "cations": {"Al": {"anions_around": 4.25, "median_bond_angstrom": 1.767}, "Hf": {"anions_around": 6.677, "median_bond_angstrom": 2.115}}, "largest_force_left_ev_angstrom": 0.017, "structure_from_learned_potential": {"lattice_angstrom": [[10.928, 0.0, 0.0], [0.0, 10.928, 0.0], [0.0, 0.0, 10.928]], "sites_fractional": [["O", 0.4077, 0.9943, 0.2923], ["O", 0.3693, 0.5964, 0.6073], ["O", 0.7301, 0.4936, 0.0457], ["O", 0.8815, 0.1663, 0.9449], ["Hf", 0.9549, 0.809, 0.1066], ["Hf", 0.1866, 0.9717, 0.6955], ["O", 0.0409, 0.7306, 0.2602], ["Hf", 0.4456, 0.46, 0.1847], ["O", 0.3622, 0.6157, 0.3213], ["O", 0.8907, 0.154, 0.3052], ["Hf", 0.4645, 0.0534, 0.8112], ["O", 0.5642, 0.9049, 0.1602], ["Hf", 0.1129, 0.3863, 0.4628], ["O", 0.0151, 0.9722, 0.0177], ["O", 0.7241, 0.5822, 0.4988], ["Hf", 0.4475, 0.7562, 0.7202], ["Hf", 0.79, 0.731, 0.7997], ["Hf", 0.4471, 0.7846, 0.2577], ["O", 0.8782, 0.5313, 0.2638], ["Hf", 0.5594, 0.5254, 0.5722], ["O", 0.765, 0.9189, 0.8921], ["Hf", 0.9454, 0.8513, 0.574], ["O", 0.7671, 0.8636, 0.6569], ["Al", 0.9497, 0.4116, 0.1812], ["O", 0.6078, 0.1516, 0.7235], ["O", 0.3236, 0.1597, 0.0679], ["O", 0.8568, 0.0957, 0.6999], ["O", 0.6112, 0.7101, 0.3259], ["O", 0.1029, 0.6783, 0.0492], ["O", 0.6512, 0.7074, 0.9198], ["Hf", 0.2599, 0.6821, 0.49], ["O", 0.3057, 0.7647, 0.15], ["O", 0.4802, 0.1599, 0.4724], ["Hf", 0.7544, 0.0261, 0.3233], ["O", 0.9573, 0.4762, 0.5154], ["O", 0.1575, 0.5952, 0.7782], ["O", 0.8967, 0.6742, 0.6545], ["O", 0.8612, 0.5435, 0.8408], ["O", 0.0852, 0.1346, 0.7808], ["O", 0.2286, 0.393, 0.6107], ["Hf", 0.0323, 0.5938, 0.9059], ["Hf", 0.59, 0.2772, 0.3734], ["Hf", 0.8295, 0.4948, 0.6542], ["Al", 0.6808, 0.7509, 0.4688], ["O", 0.5315, 0.6216, 0.1212], ["O", 0.5148, 0.9549, 0.6527], ["O", 0.021, 0.2361, 0.5423], ["Hf", 0.2246, 0.2546, 0.2113], ["O", 0.4672, 0.4178, 0.0142], ["Hf", 0.2216, 0.1957, 0.9102], ["Hf", 0.7051, 0.5966, 0.2018], ["O", 0.3646, 0.2069, 0.7667], ["O", 0.842, 0.7728, 0.4254], ["O", 0.299, 0.0731, 0.5802], ["O", 0.6693, 0.3613, 0.8676], ["O", 0.282, 0.0119, 0.8486], ["O", 0.9105, 0.3458, 0.7549], ["O", 0.872, 0.998, 0.4747], ["Hf", 0.7035, 0.038, 0.6042], ["Hf", 0.5852, 0.5275, 0.9292], ["O", 0.7102, 0.163, 0.4647], ["O", 0.2394, 0.2576, 0.4106], ["O", 0.7885, 0.7426, 0.1262], ["Al", 0.6109, 0.3103, 0.7299], ["O", 0.5472, 0.0598, 0.9775], ["O", 0.6605, 0.5761, 0.7346], ["O", 0.9309, 0.753, 0.9193], ["O", 0.1482, 0.5577, 0.3874], ["Hf", 0.4298, 0.9839, 0.4807], ["Hf", 0.922, 0.0074, 0.8618], ["O", 0.4317, 0.2695, 0.241], ["O", 0.4714, 0.39, 0.4704], ["O", 0.3551, 0.8211, 0.4234], ["O", 0.5566, 0.7237, 0.5762], ["O", 0.2236, 0.372, 0.8825], ["O", 0.2572, 0.4476, 0.1715], ["Hf", 0.4775, 0.0923, 0.1535], ["O", 0.4844, 0.8657, 0.8661], ["O", 0.0805, 0.733, 0.5139], ["Hf", 0.3599, 0.2622, 0.5749], ["O", 0.8579, 0.2942, 0.1244], ["Hf", 0.0278, 0.1018, 0.4169], ["O", 0.0614, 0.3492, 0.2811], ["O", 0.6326, 0.929, 0.4456], ["O", 0.1058, 0.2276, 0.0581], ["O", 0.0913, 0.9712, 0.529], ["O", 0.8634, 0.9628, 0.1864], ["Hf", 0.9567, 0.6311, 0.4045], ["Hf", 0.9598, 0.1295, 0.1272], ["Hf", 0.1985, 0.6309, 0.2012], ["Hf", 0.6194, 0.8726, 0.9922], ["O", 0.6147, 0.4356, 0.2742], ["Al", 0.9683, 0.2127, 0.6936], ["O", 0.6342, 0.1434, 0.2396], ["O", 0.2882, 0.8189, 0.6566], ["O", 0.4736, 0.3958, 0.7012], ["O", 0.427, 0.6104, 0.8378], ["O", 0.6887, 0.3752, 0.6032], ["Hf", 0.3003, 0.4864, 0.7685], ["O", 0.9882, 0.4591, 0.0282], ["Hf", 0.8396, 0.361, 0.9456], ["O", 0.0218, 0.8963, 0.743], ["O", 0.1154, 0.1002, 0.255]]}, "structure_after_r2scan": {"lattice_angstrom": [[10.849, 0.315, -0.18], [0.315, 10.908, 0.337], [-0.18, 0.337, 10.916]], "sites_fractional": [["O", 0.4243, 0.9911, 0.3066], ["O", 0.3779, 0.5935, 0.6051], ["O", 0.7292, 0.495, 0.0406], ["O", 0.8804, 0.1704, 0.9468], ["Hf", 0.9167, 0.8211, 0.0921], ["Hf", 0.2041, 0.9608, 0.7184], ["O", 0.0184, 0.7141, 0.2221], ["Hf", 0.4439, 0.4351, 0.1484], ["O", 0.345, 0.6345, 0.3416], ["O", 0.9085, 0.1353, 0.3081], ["Hf", 0.4616, 0.0541, 0.8075], ["O", 0.5105, 0.8892, 0.1339], ["Hf", 0.1105, 0.3919, 0.4649], ["O", 0.011, 0.9693, 0.0185], ["O", 0.7199, 0.5971, 0.4897], ["Hf", 0.4854, 0.7424, 0.7302], ["Hf", 0.8181, 0.7365, 0.822], ["Hf", 0.4108, 0.8034, 0.2694], ["O", 0.8613, 0.5297, 0.2671], ["Hf", 0.5501, 0.5248, 0.5498], ["O", 0.7898, 0.9026, 0.9341], ["Hf", 0.9605, 0.8579, 0.5937], ["O", 0.804, 0.9042, 0.7066], ["Al", 0.9395, 0.4114, 0.1882], ["O", 0.5889, 0.1631, 0.7103], ["O", 0.3237, 0.1618, 0.0687], ["O", 0.8408, 0.1329, 0.706], ["O", 0.5893, 0.7124, 0.3084], ["O", 0.1905, 0.6118, 0.024], ["O", 0.6449, 0.7139, 0.8809], ["Hf", 0.2531, 0.689, 0.4956], ["O", 0.2676, 0.7883, 0.164], ["O", 0.485, 0.1408, 0.4781], ["Hf", 0.775, 0.0146, 0.3375], ["O", 0.9581, 0.495, 0.5205], ["O", 0.1627, 0.594, 0.7482], ["O", 0.8766, 0.6958, 0.6507], ["O", 0.8568, 0.5505, 0.8356], ["O", 0.0783, 0.1361, 0.7868], ["O", 0.2379, 0.3937, 0.6022], ["Hf", 0.0752, 0.5603, 0.907], ["Hf", 0.5804, 0.2585, 0.3646], ["Hf", 0.8272, 0.5101, 0.6513], ["Al", 0.6692, 0.7581, 0.4456], ["O", 0.5179, 0.5984, 0.0928], ["O", 0.5484, 0.9479, 0.6701], ["O", 0.0147, 0.247, 0.5421], ["Hf", 0.2259, 0.2472, 0.2167], ["O", 0.4669, 0.3956, 0.9818], ["Hf", 0.2137, 0.2021, 0.9113], ["Hf", 0.6824, 0.5881, 0.1961], ["O", 0.3514, 0.2309, 0.7812], ["O", 0.8266, 0.7961, 0.3969], ["O", 0.3344, 0.0649, 0.625], ["O", 0.6803, 0.3626, 0.8611], ["O", 0.2851, 0.0244, 0.8674], ["O", 0.9247, 0.3619, 0.7586], ["O", 0.8866, 0.004, 0.4978], ["Hf", 0.7037, 0.0482, 0.6082], ["Hf", 0.585, 0.5223, 0.9149], ["O", 0.7195, 0.1662, 0.4583], ["O", 0.2307, 0.2371, 0.4263], ["O", 0.7467, 0.7458, 0.1108], ["Al", 0.6232, 0.3142, 0.7249], ["O", 0.5593, 0.0547, 0.9709], ["O", 0.6229, 0.5806, 0.7149], ["O", 0.9628, 0.7232, 0.9415], ["O", 0.1352, 0.5637, 0.385], ["Hf", 0.4431, 0.9601, 0.5018], ["Hf", 0.9151, 0.0172, 0.8544], ["O", 0.4305, 0.253, 0.2367], ["O", 0.4746, 0.3762, 0.4661], ["O", 0.316, 0.8447, 0.4298], ["O", 0.5358, 0.7512, 0.5441], ["O", 0.1924, 0.3905, 0.8833], ["O", 0.2667, 0.4378, 0.1932], ["Hf", 0.4821, 0.0782, 0.1483], ["O", 0.4736, 0.868, 0.8671], ["O", 0.0667, 0.7443, 0.4973], ["Hf", 0.3729, 0.2554, 0.5818], ["O", 0.8601, 0.2914, 0.1289], ["Hf", 0.0539, 0.1119, 0.4261], ["O", 0.0603, 0.3453, 0.2875], ["O", 0.6437, 0.9335, 0.456], ["O", 0.1028, 0.229, 0.0617], ["O", 0.113, 0.9782, 0.5499], ["O", 0.8471, 0.9674, 0.1786], ["Hf", 0.9448, 0.6446, 0.3915], ["Hf", 0.9647, 0.1231, 0.1278], ["Hf", 0.1962, 0.6307, 0.2017], ["Hf", 0.6139, 0.8617, 0.9938], ["O", 0.6035, 0.4236, 0.2629], ["Al", 0.9655, 0.2274, 0.6924], ["O", 0.6368, 0.1208, 0.2396], ["O", 0.3128, 0.8193, 0.6692], ["O", 0.4786, 0.3931, 0.6904], ["O", 0.419, 0.6037, 0.8386], ["O", 0.6992, 0.3866, 0.6034], ["Hf", 0.3092, 0.4743, 0.7638], ["O", 0.9841, 0.4621, 0.0392], ["Hf", 0.8487, 0.3652, 0.9471], ["O", 0.0369, 0.8941, 0.7609], ["O", 0.1307, 0.0932, 0.261]]}, "run_times": ["r²SCAN and HSE06 on the channel's crystal in our DFT code (4 atoms): 11 s on 16 vCPUs (Intel Xeon).", "melt, quench and vibrations of the glass with PET-MAD, 6 runs (103 atoms): 2,058 to 2,235 s each on 4 vCPUs (AMD EPYC).", "r²SCAN relaxation of the glass in our DFT code, 6 runs (103 atoms): 117 to 565 s each on 16 vCPUs (AMD EPYC, Intel Xeon).", "levels of the glass in our DFT code, once with HSE06 and twice with dielectric-dependent PBE0, 6 runs (103 atoms): 446 to 1,844 s each on 16 vCPUs (AMD EPYC, Intel Xeon).", "melt and quench of the insulator on the channel with PET-MAD, 10 runs (286 atoms): 1,303 to 2,314 s each on 16 vCPUs (AMD EPYC).", "r²SCAN relaxation of the stack in our DFT code, 10 runs (376 atoms): 416 to 977 s each on 16 vCPUs (AMD EPYC)."]}